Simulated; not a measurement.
{"formula": "MnPd4Pt4", "space_group": "I4/mmm", "property": "plasma frequency and Fermi velocity", "method": {"name": "r²SCAN", "program": "The DFT code and BoltzTraP2 26.3.1", "known_error": "In our tests on 28 metals, its plasma frequencies missed the measured ones by 13% in the median and were mostly too high, most of all in the magnets Fe and FeSn, at 1.7 and 2.6 times the measured."}, "notes": ["BoltzTraP2 interpolated the bands from 2418 irreducible k-points. The sums over the Fermi surface are at 300 K, without spin–orbit coupling. The plasma frequency is Drude's, unscreened. All electrons are taken to have one mean free path λ, which isn't calculated. Correlations that make electrons heavier are left out.", "These are the figures of the magnetic order that is given, and can change much with that order.", "The remaining notes are on the crystal's structure and ground state.", "r²SCAN can give a metal moments that are too large, or that the real one lacks, and can choose the wrong order."], "structure": {"cell": {"a": 8.293, "c": 3.932}, "sites": [["Mn", "2a", 0, 0, 0], ["Pd", "8i", 0.3302, 0, 0], ["Pt", "8h", 0.3358, 0.3358, 0]], "relaxed_in": "r²SCAN", "starting_structure": "a calculated one from the Alexandria database"}, "values": {"plasma_frequency_eV": 5.44, "rms_fermi_velocity_1e5_m_per_s": 4.1, "resistivity_times_mean_free_path_1e-16_ohm_m2": 8.27, "lowest_plasma_frequency_eV": 5.36, "highest_plasma_frequency_eV": 5.48, "resistivity_times_mean_free_path_along_best_axis_1e-16_ohm_m2": 8.25, "resistivity_times_mean_free_path_along_worst_axis_1e-16_ohm_m2": 8.3, "spin_polarisation_of_current_percent": 18}, "ground_state": {"method": "r²SCAN", "program": "dft", "energy_above_hull_meV_per_atom": 20, "magnetic_order": "ferromagnetic"}, "notes_on_the_results": {"notes": ["The plasma frequency is 5.48 eV in the ab plane and 5.36 along c, with a root mean square of 5.44.", "The resistivity times λ is 8.25 × 10⁻¹⁶ Ω m² in the ab plane and 8.30 along c, with a harmonic mean of 8.27.", "The mean plasma frequency is 4.18 eV for the majority spin and 3.48 eV for the minority spin, which add in squares. In these sums the two spins have 0.57 and 0.44 states per eV and atom, with root-mean-square velocities of 4.20 and 3.97 × 10⁵ m/s. With one relaxation time, the current's spin polarisation is 18%, in favour of the majority spin."]}, "run_times": {"this_property": ["r²SCAN single point with band energies, 16 runs (9 atoms, 1,280 k-points, spin-polarised): from 23 s (bands at 78 k-points) to 43 s (bands at 320 k-points) on 16 vCPUs, summing to 8.8 min.", "BoltzTraP2, band interpolation and Boltzmann transport, 5 runs (9 atoms, 19 bands): from 20 s (78 irreducible k-points) to 81 s (2,418 irreducible k-points) on 4 vCPUs (AMD EPYC), summing to 3.3 min.", "Together these used 2.6 vCPU-hours."]}}